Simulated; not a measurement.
{"material": "amorphous SiO₂/largely crystalline HfO₂ with an oxide layer of 75% B and 25% Ga", "family": "dipole layers between amorphous silica and largely crystalline hafnia", "design": {"dopant": "B", "codopant": "Ga", "share": 25}, "added_cations_1e14_per_cm2": {"B": 5.44, "Ga": 1.81}, "method": "Learned potentials made this structure. NEP89 quenched the two films, and PET-MAD relaxed them, and then, with every mass set to 25 u, melted the middle of the stack at 5000 K, held it at 3200 K for 4.5 ps, cooled it to 1400 K in 9 ps and then to 100 K, and relaxed it. r²SCAN at 500 eV (PAW, Γ point, dipole correction) then relaxed it for up to 12 steps, towards 0.12 eV/Å. Atoms tagged 0 stayed where the potentials put them, and those tagged 2 moved as one body. The undoped stacks' and crystalline oxides' values were calculated beforehand in the DFT code, with the same PAW files. A threshold shift is the vacuum step of a blank, which is the same stack with a layer of HfO₂, less this stack's.", "check_against_measurements": "This method missed its check: for six elements, differences between mean shifts were 0.32 V off, where 0.25 was allowed and predicting no change gives 0.44. That supports a large change's direction, and not its size. The other quantities are unchecked. No measured shift was compared for B. No measured shift was compared for Ga.", "limits": "There is no silicon channel, gate metal or fixed charge, and the layer was put at the interface by hand. The potentials have no explicit long-range electrostatics. PET-MAD's energies favour large dipoles more than r²SCAN's do, so it probably exaggerates differences between layers. The slab's free faces can set its gap. The melt's height is fixed by an assumed volume for each oxide, which the added thickness mostly repeats.", "note": "This is one small glass. Its step scatters from glass to glass by 0.6 to 1.2 V, depending on the layer, so only the mean of many is a prediction. A state's shares are as the DFT code divides it among the atoms, and another division would give other shares.", "zero_of_the_shifts": "The blank only adds HfO₂ to HfO₂, which should shift nothing, yet its vacuum step lies 0.26 ± 0.05 V from that of the stack with no layer, for an unknown cause. So the zero of these shifts is unsure by about that much, and those from the blank were mostly more negative than the measured ones.", "threshold_shift_of_all_cells_V": {"mean": 0.026, "standard_error": 0.08, "cells": 128, "mean_from_the_stack_with_no_layer": 0.29}, "r2SCAN": {"vacuum_step_hafnia_less_silica_eV": -1.359, "slab_gap_eV": 4.033, "highest_filled_state_shares": {"O": 0.95, "Si": 0.0, "Hf": 0.05, "B": 0.0, "Ga": 0.0}, "lowest_empty_state_shares": {"O": 0.4, "Si": 0.0, "Hf": 0.58, "B": 0.02, "Ga": 0.0}, "threshold_shift_V": -0.135, "largest_force_left_eV_per_angstrom": 0.079, "dopants": {"B": {"effective_coordination_number": 2.92, "oxygen_bond_angstrom": 1.374, "share_of_its_oxygens_on_Si": 0.11, "share_of_its_oxygens_on_Hf": 0.83}, "Ga": {"effective_coordination_number": 3.89, "oxygen_bond_angstrom": 1.877, "share_of_its_oxygens_on_Si": 0.38, "share_of_its_oxygens_on_Hf": 0.5}}, "Si_O_Si_bridges": 46, "oxygens_on_one_Si": 4, "O_O_bonds": 0}, "HSE06_on_that_structure": {"vacuum_step_hafnia_less_silica_eV": -1.46, "slab_gap_eV": 5.141}, "structure_from_the_learned_potentials": {"cell_angstrom": [10.5, 10.5, 29.0], "elements": "O Si Si O O Si Si O O Si O O Si O O O O O Si O O O O O O O O O Si O O Si O O O Si Si O O O Si O O O Si O O Si O O Si Si Si O Si O O O O Si O O Si Si Si O Si Si O O O O Hf Hf O Hf Hf O O O Hf Hf O O O O O O O O O O Hf O O O Hf Hf Hf O O O O O O Hf O Hf O O O O O O O O O Hf Hf Hf O O O Hf O O O Hf O O Hf Hf Hf O O Hf O O Hf O O Hf O Hf B Ga B B O O O B O Ga B O O O O O O O O B", "tags": "10001011111010010011000010101010111011110000100001011100011010100010011012111211221212221212222112122111222112121122222121111112121121222211112211111111111111111111", "positions_angstrom": [[10.139, 0.195, 10.049], [2.773, 7.508, 6.28], [5.548, 6.995, 7.084], [3.584, 1.217, 8.025], [2.66, 1.339, 10.394], [3.217, 6.475, 8.791], [0.043, 4.983, 10.758], [2.94, 2.848, 12.512], [4.436, 9.963, 10.172], [4.446, 9.6, 11.78], [8.28, 2.577, 9.261], [2.497, 7.604, 7.88], [2.603, 1.338, 12.019], [8.548, 8.969, 6.122], [0.393, 4.509, 6.859], [8.653, 7.731, 11.646], [6.854, 7.806, 7.596], [10.115, 5.268, 9.222], [3.992, 0.944, 9.559], [3.677, 8.245, 12.209], [9.142, 8.653, 8.693], [6.147, 5.694, 6.323], [2.276, 0.732, 5.893], [8.913, 0.657, 7.66], [1.436, 4.17, 10.902], [10.33, 0.14, 5.515], [1.182, 0.742, 12.435], [8.212, 4.478, 7.566], [0.215, 10.151, 13.168], [4.796, 1.503, 5.743], [9.209, 4.258, 11.292], [2.027, 4.667, 6.813], [3.033, 6.74, 10.326], [9.234, 10.278, 12.486], [5.222, 1.931, 9.931], [0.05, 9.358, 9.113], [5.394, 3.538, 9.761], [3.797, 0.363, 12.55], [6.016, 9.406, 12.398], [9.099, 7.508, 16.11], [6.69, 4.342, 7.023], [7.545, 0.778, 5.399], [4.416, 7.71, 6.128], [2.776, 3.269, 6.403], [8.878, 0.483, 11.077], [5.593, 3.934, 8.166], [2.401, 5.958, 5.845], [9.656, 5.201, 7.674], [9.346, 6.672, 7.064], [8.432, 1.93, 11.695], [8.824, 0.057, 6.127], [2.916, 4.179, 11.577], [10.292, 7.772, 11.629], [0.553, 8.337, 10.265], [1.202, 10.078, 6.22], [2.55, 5.073, 8.301], [4.798, 6.534, 8.445], [0.291, 6.25, 11.706], [4.038, 4.154, 10.38], [6.364, 1.635, 6.156], [6.661, 3.915, 10.718], [6.475, 1.238, 7.738], [8.126, 3.209, 10.762], [3.366, 1.736, 6.51], [7.773, 1.135, 8.722], [0.888, 9.844, 7.811], [3.998, 6.759, 11.626], [8.456, 7.984, 7.388], [6.737, 3.186, 5.911], [5.597, 6.708, 11.381], [7.619, 0.168, 10.031], [1.851, 8.677, 5.627], [7.104, 0.07, 16.321], [4.565, 2.181, 23.175], [5.313, 0.3, 17.038], [4.49, 10.231, 19.026], [9.112, 3.259, 16.026], [2.814, 1.032, 23.599], [0.405, 0.049, 14.719], [8.636, 4.691, 14.779], [2.812, 10.098, 22.072], [6.317, 10.097, 22.07], [2.786, 10.262, 20.047], [4.564, 3.434, 21.593], [7.804, 1.852, 16.308], [6.317, 8.724, 23.54], [9.815, 8.723, 23.551], [8.075, 8.686, 21.589], [1.355, 5.663, 18.23], [2.812, 6.285, 23.6], [8.154, 4.956, 17.367], [4.565, 0.709, 21.784], [9.812, 4.843, 22.076], [8.064, 5.962, 21.78], [6.315, 1.032, 23.598], [0.492, 8.577, 12.876], [8.144, 8.972, 19.518], [4.564, 7.431, 23.172], [1.184, 3.695, 19.305], [1.056, 8.685, 21.589], [8.067, 3.436, 21.591], [9.851, 9.897, 19.933], [5.742, 5.378, 15.729], [6.411, 9.944, 19.818], [1.063, 0.712, 21.783], [2.811, 4.845, 22.078], [4.563, 5.959, 21.785], [0.609, 6.911, 19.594], [6.309, 4.606, 19.868], [6.316, 3.473, 23.546], [6.884, 7.249, 18.836], [8.066, 0.712, 21.78], [2.863, 10.494, 17.646], [2.206, 1.533, 15.44], [1.063, 3.434, 21.596], [2.81, 8.724, 23.54], [6.314, 6.284, 23.599], [8.066, 2.179, 23.174], [6.314, 4.846, 22.075], [8.013, 5.481, 19.23], [4.565, 8.684, 21.589], [2.732, 3.05, 18.099], [2.86, 4.68, 20.032], [3.147, 6.71, 17.761], [10.262, 3.061, 17.773], [2.14, 8.012, 19.011], [0.779, 1.668, 19.309], [8.066, 7.431, 23.171], [9.976, 4.879, 19.915], [9.81, 3.471, 23.55], [7.701, 6.16, 15.602], [3.579, 1.721, 16.82], [1.061, 7.432, 23.173], [9.156, 7.189, 19.592], [9.811, 6.28, 23.601], [9.814, 10.093, 22.074], [9.814, 1.028, 23.601], [1.062, 5.96, 21.785], [4.508, 3.645, 19.39], [4.53, 5.16, 17.796], [6.295, 7.773, 16.62], [1.186, 10.021, 18.728], [2.814, 3.474, 23.551], [1.063, 2.178, 23.178], [6.0, 9.596, 13.843], [5.051, 7.447, 15.179], [0.12, 1.755, 18.09], [9.43, 8.413, 17.034], [3.381, 5.487, 12.465], [4.919, 3.24, 16.468], [4.73, 1.741, 19.063], [5.934, 7.67, 17.933], [3.423, 7.051, 15.915], [6.97, 7.521, 12.246], [5.078, 4.567, 16.59], [0.025, 2.375, 15.041], [8.397, 9.366, 17.443], [6.686, 7.096, 14.042], [4.926, 9.159, 14.525], [4.688, 8.077, 18.357], [0.083, 8.407, 17.774], [0.059, 0.647, 17.366], [7.069, 10.182, 14.409], [0.887, 1.319, 15.11]]}, "structure_after_r2SCAN": {"cell_angstrom": [10.5, 10.5, 29.0], "elements": "O Si Si O O Si Si O O Si O O Si O O O O O Si O O O O O O O O O Si O O Si O O O Si Si O O O Si O O O Si O O Si O O Si Si Si O Si O O O O Si O O Si Si Si O Si Si O O O O Hf Hf O Hf Hf O O O Hf Hf O O O O O O O O O O Hf O O O Hf Hf Hf O O O O O O Hf O Hf O O O O O O O O O Hf Hf Hf O O O Hf O O O Hf O O Hf Hf Hf O O Hf O O Hf O O Hf O Hf B Ga B B O O O B O Ga B O O O O O O O O B", "tags": "10001011111010010011000010101010111011110000100001011100011010100010011012111211221212221212222112122111222112121122222121111112121121222211112211111111111111111111", "positions_angstrom": [[10.142, 0.187, 10.063], [2.773, 7.508, 6.28], [5.548, 6.995, 7.084], [3.584, 1.217, 8.025], [2.7, 1.406, 10.406], [3.217, 6.475, 8.791], [0.071, 4.989, 10.75], [2.952, 2.911, 12.528], [4.466, 10.013, 10.158], [4.48, 9.661, 11.764], [8.303, 2.566, 9.259], [2.497, 7.604, 7.88], [2.651, 1.396, 12.029], [8.548, 8.969, 6.122], [0.393, 4.509, 6.859], [8.66, 7.817, 11.618], [6.854, 7.806, 7.596], [10.115, 5.268, 9.222], [4.016, 0.993, 9.558], [3.654, 8.333, 12.162], [9.142, 8.653, 8.693], [6.147, 5.694, 6.323], [2.276, 0.732, 5.893], [8.913, 0.657, 7.66], [1.497, 4.242, 10.888], [10.33, 0.14, 5.515], [1.246, 0.753, 12.434], [8.212, 4.478, 7.566], [0.266, 10.168, 13.159], [4.796, 1.503, 5.743], [9.3, 4.169, 11.296], [2.027, 4.667, 6.813], [3.036, 6.762, 10.324], [9.274, 10.326, 12.509], [5.249, 1.974, 9.937], [0.05, 9.358, 9.113], [5.429, 3.578, 9.769], [3.878, 0.446, 12.541], [6.028, 9.433, 12.414], [9.154, 7.54, 16.08], [6.69, 4.342, 7.023], [7.545, 0.778, 5.399], [4.416, 7.71, 6.128], [2.776, 3.269, 6.403], [8.872, 0.475, 11.082], [5.593, 3.934, 8.166], [2.401, 5.958, 5.845], [9.656, 5.201, 7.674], [9.346, 6.672, 7.064], [8.354, 1.905, 11.69], [8.824, 0.057, 6.127], [2.96, 4.245, 11.594], [10.299, 7.796, 11.614], [0.574, 8.332, 10.248], [1.202, 10.078, 6.22], [2.55, 5.073, 8.301], [4.798, 6.534, 8.445], [0.243, 6.26, 11.711], [4.095, 4.21, 10.413], [6.364, 1.635, 6.156], [6.717, 3.965, 10.693], [6.475, 1.238, 7.738], [8.15, 3.2, 10.756], [3.366, 1.736, 6.51], [7.773, 1.135, 8.722], [0.888, 9.844, 7.811], [3.994, 6.833, 11.626], [8.456, 7.984, 7.388], [6.737, 3.186, 5.911], [5.592, 6.787, 11.395], [7.626, 0.153, 10.02], [1.851, 8.677, 5.627], [7.163, 0.107, 16.344], [4.624, 2.132, 23.178], [5.382, 0.296, 17.063], [4.558, 10.232, 19.044], [9.164, 3.283, 16.034], [2.872, 0.984, 23.602], [0.465, 0.05, 14.712], [8.715, 4.711, 14.77], [2.87, 10.05, 22.074], [6.376, 10.048, 22.073], [2.844, 10.239, 20.048], [4.623, 3.385, 21.596], [7.845, 1.894, 16.365], [6.375, 8.676, 23.543], [9.874, 8.675, 23.554], [8.134, 8.637, 21.591], [1.415, 5.666, 18.275], [2.871, 6.237, 23.603], [8.193, 4.98, 17.362], [4.623, 0.661, 21.787], [9.871, 4.795, 22.079], [8.123, 5.913, 21.783], [6.374, 0.984, 23.601], [0.514, 8.593, 12.854], [8.206, 8.953, 19.523], [4.623, 7.383, 23.174], [1.237, 3.696, 19.311], [1.115, 8.637, 21.591], [8.126, 3.387, 21.594], [9.92, 9.866, 19.938], [5.774, 5.384, 15.693], [6.473, 9.927, 19.828], [1.122, 0.664, 21.785], [2.87, 4.796, 22.081], [4.622, 5.91, 21.788], [0.659, 6.94, 19.608], [6.37, 4.581, 19.872], [6.375, 3.425, 23.549], [6.928, 7.231, 18.858], [8.125, 0.664, 21.782], [2.919, 10.513, 17.654], [2.234, 1.56, 15.463], [1.122, 3.386, 21.598], [2.869, 8.676, 23.542], [6.373, 6.235, 23.601], [8.125, 2.131, 23.176], [6.373, 4.797, 22.078], [8.068, 5.467, 19.241], [4.624, 8.636, 21.591], [2.787, 3.048, 18.105], [2.929, 4.653, 20.034], [3.198, 6.713, 17.777], [10.341, 3.075, 17.746], [2.182, 8.03, 19.009], [0.82, 1.67, 19.3], [8.125, 7.383, 23.174], [10.018, 4.851, 19.915], [9.869, 3.423, 23.552], [7.768, 6.169, 15.582], [3.629, 1.727, 16.831], [1.12, 7.384, 23.175], [9.202, 7.17, 19.612], [9.87, 6.231, 23.603], [9.873, 10.045, 22.076], [9.873, 0.98, 23.604], [1.121, 5.912, 21.787], [4.578, 3.641, 19.376], [4.6, 5.182, 17.794], [6.345, 7.734, 16.634], [1.244, 10.03, 18.722], [2.873, 3.426, 23.554], [1.122, 2.13, 23.18], [5.98, 9.609, 13.868], [5.097, 7.396, 15.2], [0.181, 1.764, 18.07], [9.47, 8.423, 17.033], [3.399, 5.56, 12.48], [4.998, 3.247, 16.516], [4.762, 1.734, 19.066], [5.983, 7.648, 17.947], [3.459, 7.031, 15.942], [6.99, 7.57, 12.244], [5.138, 4.584, 16.591], [0.041, 2.362, 15.039], [8.445, 9.374, 17.446], [6.771, 7.117, 14.034], [4.937, 9.088, 14.529], [4.741, 8.077, 18.363], [0.111, 8.392, 17.796], [0.11, 0.653, 17.348], [7.007, 10.279, 14.43], [0.923, 1.32, 15.119]]}, "run_times": ["melt and quench of 2 cells with the learned potential PET-MAD, 64 runs (164 atoms): 2,203 to 5,410 s each on 4 vCPUs (AMD EPYC, Intel Xeon).", "r²SCAN relaxation, 128 runs (164 atoms): 99 to 746 s each on 16 vCPUs (AMD EPYC, Intel Xeon).", "HSE06 single point, 4 runs (164 atoms): 382 to 985 s each on 16 vCPUs (AMD EPYC, Intel Xeon)."]}